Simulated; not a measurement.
{"title": "Selective deposition: binding and first reactions of Ru(EtCp)₂ [bis(ethylcyclopentadienyl)ruthenium] on amorphous Al₂O₃ with 7.2 F per nm²", "notation": "A star marks what is bound to the surface. EtCp is ethylcyclopentadienyl.", "series": [{"series": "Selective deposition: Ru(EtCp)₂ [bis(ethylcyclopentadienyl)ruthenium] on each surface", "what_changes": "the surface"}, {"series": "Selective deposition: each precursor on amorphous Al₂O₃ with 7.2 F per nm²", "what_changes": "the precursor"}], "method": {"slab": "The slab was cut from a glass that the learned potential PET-MAD-S 1.6 quenched from the melt, and that r²SCAN+rVV10 relaxed to zero stress. Its lower part is held, and carries three split water molecules. That potential placed the water, and annealed the slab, and r²SCAN+rVV10 then chose among several forms. The top's F atoms took the places of the hydroxyls from four split water molecules. For this record DFT relaxed all but the 52 held atoms of the slab's 103 (Al₃₆H₆O₅₃F₈), in a periodic cell of 10.36 by 10.70 Å at 90° (1.11 nm²) that is 32.5 Å high.", "dft": "Plane-wave PAW DFT, with a cutoff of 570 eV (around which the plane waves fade out), the Γ point alone, Gaussian smearing of 0.01 eV and a dipole correction. Each gas is one molecule in a box, at the same cutoff. Structures were converged on r²SCAN+rVV10's own forces, to 0.03 eV/Å unless a doubt says otherwise, by our optimiser, in which a learned potential only chooses the next point. Each energy is then a single point with a search for lower electronic states, magnetic ones included. The values in HSE06-D3(BJ), optB88-vdW, rev-vdW-DF2 and ωB97M-V are such single points on r²SCAN+rVV10's structures, and not those methods' own minima or saddles.", "search_for_poses": "Poses of the whole molecule were proposed by the learned potential PET-MAD-S 1.6.0 and another learned potential, from 240 starts and by brief heating. DFT relaxed 7 of the lowest. The bound state is the lowest that stayed whole, of those and of the reactions' own starts, and a lower one may exist.", "search_for_reactions": "The sorts of reaction were chosen by rule, from the molecule's groups and the face's sites. Each was searched with the potential PET-MAD (PET-MAD-S 1.6, learned from r²SCAN without spin), with D3(BJ) added, from many docked starts at a few sites of each kind and from the lowest poses, by climbing from half-made bonds and by driving them. A second search with a learned potential proposed further paths. DFT followed the likeliest paths of the likeliest sorts, going by their tops and by how firmly their products are held. A product is its own path's, and a lower one may lie at another site. A saddle has a negative curvature in DFT, and was followed down on both sides. No barrier was searched for between the gas, the bound state and a path's own start. A lower path, or another reaction altogether, may exist.", "warnings": "The optimiser's points go through the program's interface for dynamics, which can warn of a trajectory's energy whenever the search jumps to an unrelated structure. A real change of electronic state at a given structure shows against its single point, and is then listed as a doubt.", "states": "All of these are r²SCAN+rVV10's, unless a key names another method. An atom's number is its place in the cell, and a bonded neighbour is any atom within about 1.3 times the sum of the covalent radii, which at a saddle can be a mere contact. Energies count from the surface before the step, with any arriving gas far away. An imaginary wavenumber is from DFT's curvature along a direction that the optimiser's model gave, so its size is a lower limit. A slab's gap and edges are those of the whole thin slab at its k-points, surface states and underside included, so they aren't the material's own. Where a molecule has no bound empty level, its LUMO is a state of its box. The dipole is the whole cell's, and is positive where its positive end is on top. Positions are those of the molecule and the atoms that hold it, with the vacuum along +z."}, "known_errors": ["This method's transition states missed our check against measurements: r²SCAN+rVV10 put 18 of 19, mostly of small molecules on silicon and metals, lower against the gas than experiments do, and was off by 0.38 eV on average (76% of their mean size, or 3.7 decades in a rate at 250 °C), and rev-vdW-DF2 by 0.30 eV (59%). A second check judged r²SCAN+rVV10's mean errors by pass marks that we fixed beforehand. Its measurements are mostly of small molecules, and its desorptions mostly of weakly bound ones, near 200 K. The 55 free-energy barriers to desorption from metals were 22% off, mostly too high, which passes, but is no better than guessing one value for all (rev-vdW-DF2 was 30% off, mostly too low, and misses). Without Au and Ag r²SCAN+rVV10's error is 32%, which would miss. The 31 on bare oxides and graphite were 18% off, which passes (rev-vdW-DF2 was 29% off, and misses). The 20 prefactors of desorption were 1.5 decades off, mostly too high, which only just passes, but is no better than guessing one value for all. The 16 free-energy barriers to a first reaction on metals were 26% off, mostly too low, which misses (rev-vdW-DF2 was 26% off, mostly too low, and misses). The 14 free-energy barriers to a layer's decomposition on metals were 51% off, mostly too high, which misses, and is no better than guessing one value for all (rev-vdW-DF2 was 50% off, and misses). The worst was four times too high, in a perfect layer that left its fragments no free site, and 3 more layers gave no value. The 10 chances that a precursor reacts at a collision were 4.2 decades off, too high in 8, which misses, and is no better than guessing one value for all (rev-vdW-DF2 was 4.0 decades off, too high in 8, and misses). About half of those references are our estimates from the dose that saturates a face, whereas the calculation is for its best site. The 12 chances that H₂ or CH₄ reacts at a collision with a metal were 1.6 decades off, too high in 12, which passes (rev-vdW-DF2 was 1.0 decades off, too high in 10, and passes). The 43 full layers' densities were 27% off, which misses. On metals the outcome was right for 42 of 43 molecules that react on heating, and 18 of 27 that leave whole, which misses. Another 5 of its slowest cases hadn't ended. No rate was checked for a precursor of Mo, Ru or Hf, on a native oxide, or for any precursor on a layer.", "In r²SCAN+rVV10, 39 bound states moved by 0.02 eV on average (1% of the binding), and by 0.2 eV at most. The tops of 34 fastest reactions moved by 0.11 eV (11% of the barrier): four were lower by 0.1 to 0.5 eV, and three were higher, the worst by 0.8 and 1.2 eV. Once a slower reaction's top fell by 0.5 eV, which made it the fastest. Both searches share their potentials and their rules for sites, so they can miss the same path.", "Outside the rates, energies are electronic ones, extrapolated to no smearing, with no zero-point, thermal or entropy terms and no spin–orbit coupling. They hold for this slab and coverage, and the slab's size wasn't varied for this case.", "The face is one ideal slab, without steps, defects or impurities other than any that its description names, and it carries one such molecule in each cell.", "These are calculated steps on ideal slabs, and no forecast of whether or where a film grows, even where the methods agree. A rule that we built on such steps called 22 of 50 published cases of selective deposition rightly (44%), where always saying “no selectivity” gets 25.", "The fluorinated Al₂O₃ slab isn't in its lowest form. The values here count from the slab as it was prepared, unless they say otherwise."], "doubts": ["This is one patch of 1.1 nm² of one glass, whose sites differ from each other and from other patches'."], "binding": {"value": {"quantity": "adsorption energy, which is negative where it binds. With its sign turned it's the barrier to desorption, if none lies in the way of adsorption", "eV": {"r²SCAN+rVV10": -1.27, "HSE06-D3(BJ)": -1.38, "optB88-vdW": -1.41, "rev-vdW-DF2": -1.14, "ωB97M-V": -1.31}, "agreement": "The slab's 5 methods with dispersion agree on the sign, and span 0.27 eV, or 21% of r²SCAN+rVV10's value."}, "relaxed_poses_above_the_lowest_in_r²SCAN+rVV10_eV": "0.00, 0.00, 0.08, 0.31, 0.49, 0.49, 0.51. These are the relaxations' own energies, before any search for a lower magnetic state.", "held_by": "1 bond between its C and the face's Al", "shortest_distances_Å": {"its C to the face's Al": 2.38}, "states": {"the surface alone": {"bonded_neighbours_Å": {"Al89": "F71 1.79, O81 1.80, O78 1.88, O90 1.88, O56 1.88"}, "bader_charges_e": {"Al89": 2.6}, "gap_eV": {"r²SCAN+rVV10": 4.51, "HSE06-D3(BJ)": 5.56}, "band_edges_from_the_vacuum_eV": {"r²SCAN+rVV10": {"highest_filled": -8.38, "lowest_empty": -3.87}, "HSE06-D3(BJ)": {"highest_filled": -9.28, "lowest_empty": -3.71}}, "dipole_e_Å": -1.35}, "the free molecule": {"bonded_neighbours_Å": {"Ru104": "10 C at 2.18 to 2.19", "C126": "H135 1.08, C127 1.43, C125 1.43, Ru104 2.18", "C127": "H136 1.08, C126 1.43, C121 1.43, Ru104 2.18"}, "bader_charges_e": {"Ru104": 0.66, "C126": -0.11, "C127": -0.11}, "homo_lumo_gap_eV": {"r²SCAN+rVV10": 4.26, "HSE06-D3(BJ)": 5.01}}, "the bound molecule": {"bonded_neighbours_Å": {"Al89": "F71 1.81, O81 1.82, O90 1.89, O78 1.92, O56 2.10, C127 2.38", "Ru104": "10 C at 2.14 to 2.20", "C126": "H135 1.08, C125 1.43, C127 1.46, Ru104 2.14", "C127": "H136 1.08, C121 1.45, C126 1.46, Ru104 2.18, Al89 2.38"}, "bader_charges_e": {"Al89": 2.59, "Ru104": 0.69, "C126": -0.16, "C127": -0.37, "sum over the atoms from the gas": 0.06}, "gap_eV": {"r²SCAN+rVV10": 2.38, "HSE06-D3(BJ)": 3.32}, "dipole_e_Å": -0.69}}, "vibrations": {"method": "r²SCAN+rVV10, harmonic, with imaginary wavenumbers written as negative", "moving_atoms": "C14H18Ru", "zero_point_energy_less_the_reactants_eV": 0.03, "wavenumbers_per_cm": [3232, 3228, 3223, 3213, 3206, 3206, 3196, 3187, 3109, 3105, 3100, 3087, 3037, 3036, 3027, 3017, 3001, 2990, 1502, 1499, 1493, 1492, 1484, 1482, 1468, 1464, 1419, 1407, 1404, 1396, 1392, 1381, 1365, 1348, 1336, 1330, 1291, 1287, 1246, 1237, 1220, 1210, 1094, 1089, 1076, 1071, 1069, 1068, 1057, 1034, 1033, 1025, 992, 989, 941, 917, 907, 901, 878, 873, 863, 853, 846, 833, 826, 818, 797, 786, 644, 640, 621, 612, 602, 584, 489, 467, 450, 426, 403, 395, 381, 350, 276, 272, 248, 227, 185, 184, 130, 110, 84, 78, 64, 59, 45, 30, 28, 17, 13]}, "positions_Å": "O56 8.62 5.91 13.53; F71 9.02 6.74 15.86; O78 6.50 7.06 14.78; O81 6.17 4.65 15.00; Al89 7.65 5.64 15.38; O90 8.72 4.09 15.40; Ru104 6.24 6.07 19.55; C105 7.02 7.38 21.09; C106 5.59 7.43 21.11; C107 4.72 8.63 20.91; C108 5.30 9.69 19.99; C109 5.13 6.10 21.40; C110 6.27 5.25 21.57; C111 7.43 6.04 21.37; H112 7.68 8.21 20.88; H113 3.75 8.29 20.53; H114 4.52 9.07 21.89; H115 6.24 10.09 20.38; H116 4.61 10.52 19.87; H117 5.51 9.28 19.00; H118 4.10 5.80 21.48; H119 6.25 4.19 21.78; H120 8.45 5.69 21.40; C121 6.33 4.56 17.98; C122 5.05 5.20 17.91; C123 3.71 4.53 17.99; C124 3.71 3.22 18.75; C125 5.28 6.60 17.68; C126 6.68 6.85 17.60; C127 7.35 5.56 17.74; H128 6.51 3.51 18.12; H129 3.00 5.24 18.43; H130 3.36 4.34 16.97; H131 4.07 3.35 19.77; H132 4.34 2.48 18.26; H133 2.70 2.81 18.79; H134 4.51 7.35 17.58; H135 7.16 7.80 17.43; H136 8.41 5.41 17.87"}, "reactions": [{"sort": "scission of its Ru–EtCp bond", "equation": "Ru(EtCp)₂ → Ru(EtCp)* + EtCp*", "reacting_bonds": {"where_the_path's_search_began": "with the molecule's Ru brought to a F atom bonded to one Al, and its C to an Al atom bonded to two F and two O, across the bond between those", "bonds_to_form": ["Ru104–F103", "C121–Al73"], "bonds_to_break": ["Ru104–C121", "Ru104–C122", "Ru104–C125", "Ru104–C126", "Ru104–C127"], "bonds_free_to_break_or_stay": ["F103–Al73"]}, "outcome": "One saddle was found on the path.", "doubts": ["Some of these results are doubtful; see the notes after them."], "values": [{"quantity": "barrier, from the bound molecule to the highest saddle", "eV": {"r²SCAN+rVV10": 3.51, "HSE06-D3(BJ)": 3.54, "optB88-vdW": 3.24, "rev-vdW-DF2": 3.51, "ωB97M-V": 3.49}, "agreement": "The slab's 5 methods with dispersion span 0.30 eV, or 9% of r²SCAN+rVV10's value."}, {"quantity": "energy of the highest saddle, from the reactants apart", "eV": {"r²SCAN+rVV10": 2.24, "HSE06-D3(BJ)": 2.16, "optB88-vdW": 1.84, "rev-vdW-DF2": 2.37, "ωB97M-V": 2.18}, "agreement": "The slab's 5 methods with dispersion agree on the sign, and span 0.53 eV, or 24% of r²SCAN+rVV10's value."}, {"quantity": "reaction energy with all the products on the surface, from the reactants apart", "eV": {"r²SCAN+rVV10": 1.83, "HSE06-D3(BJ)": 1.75, "optB88-vdW": 1.55, "rev-vdW-DF2": 2.03, "ωB97M-V": 1.73}, "agreement": "The slab's 5 methods with dispersion agree on the sign, and span 0.48 eV, or 26% of r²SCAN+rVV10's value."}], "states": [{"state": "the path's start", "is": "a minimum", "energy_eV": -0.81, "lengths_Å": {"Ru104–F103": 4.22, "C121–Al73": 4.36, "Ru104–C121": 2.19, "Ru104–C122": 2.19, "Ru104–C125": 2.18, "Ru104–C126": 2.17, "Ru104–C127": 2.18, "F103–Al73": 1.63}, "bonded_neighbours_Å": {"Al73": "F103 1.63, F82 1.78, O76 1.77, O57 1.78", "F103": "Al73 1.63", "Ru104": "10 C at 2.17 to 2.19", "C121": "H128 1.08, C127 1.43, C122 1.43, Ru104 2.19", "C122": "C125 1.43, C121 1.43, C123 1.50, Ru104 2.19", "C125": "H134 1.08, C126 1.43, C122 1.43, Ru104 2.18", "C126": "H135 1.08, C127 1.43, C125 1.43, Ru104 2.17", "C127": "H136 1.08, C121 1.43, C126 1.43, Ru104 2.18"}, "bader_charges_e": {"Al73": 2.6, "F103": -0.88, "Ru104": 0.65, "C121": -0.12, "C122": -0.1, "C125": -0.12, "C126": -0.1, "C127": -0.1, "sum over the atoms from the gas": 0.03}, "gap_eV": {"r²SCAN+rVV10": 1.3, "HSE06-D3(BJ)": 2.19}, "dipole_e_Å": -1.08}, {"state": "the saddle", "is": "a saddle", "energy_eV": 2.24, "lengths_Å": {"Ru104–F103": 2.7, "C121–Al73": 2.03, "Ru104–C121": 4.72, "Ru104–C122": 4.16, "Ru104–C125": 3.1, "Ru104–C126": 3.13, "Ru104–C127": 4.2, "F103–Al73": 1.68}, "angles_deg": {"C121–Ru104–F103": 41, "C122–Ru104–F103": 49, "C125–Ru104–F103": 62, "C126–Ru104–F103": 63, "C127–Ru104–F103": 50, "Al73–F103–Ru104": 138, "Ru104–C121–Al73": 60, "F103–Al73–C121": 121}, "imaginary_wavenumber_per_cm": 45, "bonded_neighbours_Å": {"Al73": "F103 1.68, F82 1.79, O76 1.79, C121 2.03, C127 2.50, C122 2.50", "F103": "Al73 1.68", "Ru104": "C111 2.08, C109 2.09, C110 2.09, C106 2.10, C105 2.11, F85 2.26", "C121": "H128 1.09, C127 1.44, C122 1.45, Al73 2.03", "C122": "C125 1.40, C121 1.45, C123 1.50, Al73 2.50", "C125": "H134 1.08, C122 1.40, C126 1.43", "C126": "H135 1.08, C127 1.38, C125 1.43", "C127": "H136 1.08, C126 1.38, C121 1.44, Al73 2.50"}, "bader_charges_e": {"Al73": 2.56, "F103": -0.89, "Ru104": 0.77, "C121": -0.53, "C122": -0.12, "C125": -0.1, "C126": -0.07, "C127": -0.12, "sum over the atoms from the gas": 0.12}, "gap_eV": {"r²SCAN+rVV10": 2.28, "HSE06-D3(BJ)": 3.43}, "dipole_e_Å": -0.42, "other_bonds_since_the_reactants": "F85–Ru104 formed, and O57–Al73 and Al84–F100 parted"}, {"state": "the path's end", "is": "a minimum", "energy_eV": 1.83, "lengths_Å": {"Ru104–F103": 2.17, "C121–Al73": 2.36, "Ru104–C121": 5.5, "Ru104–C122": 4.87, "Ru104–C125": 3.67, "Ru104–C126": 3.72, "Ru104–C127": 4.94, "F103–Al73": 1.75}, "bonded_neighbours_Å": {"Al73": "F103 1.75, F82 1.84, O76 1.81, C126 2.16, C125 2.23, C127 2.27, C121 2.36, C122 2.37", "F103": "Al73 1.75, Ru104 2.17", "Ru104": "C110 2.08, C111 2.08, C109 2.09, C106 2.10, C105 2.11, F103 2.17, F85 2.17", "C121": "H128 1.08, C127 1.41, C122 1.42, Al73 2.36", "C122": "C125 1.41, C121 1.42, C123 1.50, Al73 2.37", "C125": "H134 1.08, C122 1.41, C126 1.43, Al73 2.23", "C126": "H135 1.08, C127 1.41, C125 1.43, Al73 2.16", "C127": "H136 1.08, C121 1.41, C126 1.41, Al73 2.27"}, "bader_charges_e": {"Al73": 2.58, "F103": -0.85, "Ru104": 0.81, "C121": -0.22, "C122": -0.14, "C125": -0.26, "C126": -0.29, "C127": -0.19, "sum over the atoms from the gas": 0.06}, "gap_eV": {"r²SCAN+rVV10": 2.51, "HSE06-D3(BJ)": 3.88}, "dipole_e_Å": -0.34, "other_bonds_since_the_reactants": "Al73–C122, Al73–C125, Al73–C126, Al73–C127 and F85–Ru104 formed, and O57–Al73 and Al84–F100 parted"}], "positions_Å": {"the saddle": "Al73 2.65 7.76 15.90; O76 3.45 6.46 14.96; F82 0.98 7.84 15.23; F85 4.18 11.64 15.12; F103 3.30 9.30 15.74; Ru104 3.93 11.37 17.36; C105 3.75 11.80 19.41; C106 5.09 12.06 18.96; C107 6.34 11.45 19.49; C108 7.06 12.42 20.43; C109 5.01 13.06 17.92; C110 3.64 13.40 17.73; C111 2.85 12.61 18.64; H112 3.48 11.09 20.18; H113 6.10 10.53 20.03; H114 7.01 11.19 18.67; H115 7.36 13.32 19.89; H116 7.96 11.96 20.84; H117 6.42 12.71 21.27; H118 5.86 13.43 17.36; H119 3.24 14.08 16.98; H120 1.77 12.62 18.68; C121 2.34 6.94 17.72; C122 3.69 7.28 18.12; C123 4.86 6.35 18.08; C124 6.22 7.04 18.14; C125 3.64 8.57 18.65; C126 2.29 9.03 18.63; C127 1.48 8.04 18.09; H128 1.99 5.92 17.55; H129 4.77 5.64 18.91; H130 4.80 5.72 17.19; H131 6.36 7.56 19.09; H132 6.35 7.77 17.35; H133 7.03 6.30 18.08; H134 4.49 9.12 19.04; H135 1.93 9.99 18.97; H136 0.42 8.09 17.94", "the path's end": "Al73 2.60 7.50 16.22; F85 4.15 11.59 15.05; F103 3.31 9.08 15.96; Ru104 3.78 10.88 17.07; C105 3.43 10.75 19.15; C106 4.78 11.16 18.90; C107 6.03 10.47 19.34; C108 6.71 11.24 20.47; C109 4.72 12.40 18.16; C110 3.35 12.73 17.94; C111 2.55 11.70 18.54; H112 3.14 9.87 19.71; H113 5.79 9.46 19.66; H114 6.72 10.39 18.50; H115 7.01 12.24 20.13; H116 7.61 10.72 20.79; H117 6.05 11.35 21.33; H118 5.59 12.93 17.77; H119 2.97 13.55 17.36; H120 1.47 11.66 18.51; C121 2.11 5.67 17.62; C122 3.42 6.11 17.96; C123 4.66 5.27 17.92; C124 5.96 6.05 18.03; C125 3.33 7.47 18.33; C126 1.95 7.87 18.25; C127 1.21 6.74 17.83; H128 1.82 4.69 17.27; H129 4.60 4.55 18.75; H130 4.65 4.66 17.01; H131 6.05 6.55 19.00; H132 6.04 6.83 17.27; H133 6.82 5.37 17.94; H134 4.15 8.11 18.59; H135 1.55 8.85 18.46; H136 0.15 6.72 17.64"}, "notes_on_the_results": {"doubts": ["Its top has no imaginary vibration among the atoms that were moved, so it's very flat, or needs more of the face to move.", "In the saddle the molecule comes within 2.8 Å of its periodic image, so the values are those of a crowded layer.", "At the saddle none of the step's own bonds is clearly forming or breaking: each is either well beyond a bond's length or little changed by the unstable mode, in which H135 moves most. So it's either a very loose saddle or that of another motion on the way, such as a group's turning. Values that rest on it are this path's, and a better path may lie lower."]}}], "rates": {"about": "Rates are by transition-state theory, from each named method's energies on r²SCAN+rVV10's structures, with a value for each temperature. The spread is the range of the methods' logarithms. rev-vdW-DF2 and optB88-vdW are close kin, so their agreement shows little. Gases are ideal, with their translation, rigid rotation, symmetry number and spin. Calculated vibrations are r²SCAN+rVV10's harmonic ones, of the whole molecule and of the surface's light atoms that it engages. A small imaginary one counts as real, and any under 50 cm⁻¹ is raised to that. Estimated vibrations come from a rule of ours, which turns a gas's rigid motions into soft vibrations and is fitted to calculated ones, so their prefactors are only typical ones. On 919 calculated states, most of them outside that fit, it misses the free energy's thermal part by 12% on average (about 13-fold in a rate at 280 °C), and by far more with bulky ligands, so it's shifted to match a like calculated state where there is one. Every site is taken to cover 0.2 nm², to match the calculated one, to ignore its neighbours and to trap each molecule that strikes it while it's empty. Desorption follows from that by detailed balance. “At once” marks a constant over kT/h, about 10¹³ s⁻¹, where this theory fails and no spread is given. A reaction's rate is how fast an unreacted site is converted for good, if that were its only reaction. A product can fall back until its by-product leaves, or until a further step uses it up, which is assumed to take a second. Only the time that a site spends unreacted is counted, so a rate can exceed that step's. The rate includes the wait for a molecule, so it can't exceed the collisions, and methods that all reach that limit may still differ on the barrier. Tunnelling, other conformers and a weakly bound molecule's free gliding are left out, so the spread isn't the whole error. These are single steps on an ideal face, and not rates of growth.", "celsius": [150, 250, 350, 450], "gas_pressure_Pa": 10, "log10_collisions_with_a_site_per_second": [4.2, 4.1, 4.1, 4.1], "the_whole_molecule": {"vibrations": "calculated", "entropy_of_adsorption_J_per_mol_K_at_250_C_and_1_bar": -186, "desorption": {"log10_prefactor_per_second_at_250_C": 17.6, "arrhenius_activation_energy_eV_at_250_C": {"r²SCAN+rVV10": 1.15, "rev-vdW-DF2": 1.03, "optB88-vdW": 1.29, "HSE06-D3(BJ)": 1.26, "ωB97M-V": 1.2}, "log10_rate_constant_per_second": {"r²SCAN+rVV10": [3.9, 6.6, 8.3, 9.6], "rev-vdW-DF2": [5.4, 7.7, 9.3, 10.4], "optB88-vdW": [2.2, 5.2, 7.2, 8.6], "HSE06-D3(BJ)": [2.6, 5.5, 7.4, 8.8], "ωB97M-V": [3.4, 6.1, 8.0, 9.3], "spread": [3.2, 2.5, 2.1, 1.8]}}, "log10_share_of_sites_taken_if_it_did_not_react": {"r²SCAN+rVV10": [-0.2, -2.4, -4.2, -5.5], "rev-vdW-DF2": [-1.2, -3.6, -5.2, -6.4], "optB88-vdW": [0.0, -1.1, -3.1, -4.5], "HSE06-D3(BJ)": [0.0, -1.4, -3.3, -4.7], "ωB97M-V": [-0.1, -2.0, -3.9, -5.2], "spread": [1.2, 2.5, 2.1, 1.9]}}, "reactions": [{"equation": "Ru(EtCp)₂ → Ru(EtCp)* + EtCp*", "note": "By r²SCAN+rVV10 at 150 °C its product mostly falls back, so its rate rests on the assumed further step, and would be higher if that is quicker.", "vibrations": "calculated and estimated", "over_its_transition_state_from_the_bound_molecule": {"log10_prefactor_per_second_at_250_C": 12.9, "arrhenius_activation_energy_eV_at_250_C": {"r²SCAN+rVV10": 3.57, "rev-vdW-DF2": 3.57, "optB88-vdW": 3.3, "HSE06-D3(BJ)": 3.6, "ωB97M-V": 3.55}, "log10_rate_constant_per_second": {"r²SCAN+rVV10": [-29.6, -21.5, -15.9, -11.9], "rev-vdW-DF2": [-29.7, -21.5, -16.0, -12.0], "optB88-vdW": [-26.4, -18.9, -13.8, -10.1], "HSE06-D3(BJ)": [-30.0, -21.8, -16.2, -12.2], "ωB97M-V": [-29.4, -21.3, -15.8, -11.8], "spread": [3.6, 2.9, 2.4, 2.1]}}, "log10_reverse_rate_constant_per_second": {"r²SCAN+rVV10": [7.7, 8.7, 9.4, 9.9], "rev-vdW-DF2": [8.6, 9.4, 10.0, 10.5], "optB88-vdW": [9.1, 9.9, 10.4, 10.8], "HSE06-D3(BJ)": [7.7, 8.7, 9.4, 10.0], "ωB97M-V": [7.2, 8.3, 9.1, 9.7], "spread": [1.9, 1.6, 1.3, 1.1]}, "log10_rate_of_first_reaching_its_product_per_site_per_second": {"r²SCAN+rVV10": [-29.8, -23.9, -20.2, -17.5], "rev-vdW-DF2": [-30.9, -25.1, -21.2, -18.4], "optB88-vdW": [-26.4, -20.0, -16.9, -14.7], "HSE06-D3(BJ)": [-30.0, -23.2, -19.5, -16.9], "ωB97M-V": [-29.4, -23.3, -19.7, -17.0], "spread": [4.5, 5.1, 4.3, 3.7]}, "log10_rate_per_site_per_second": {"r²SCAN+rVV10": [-37.4, -32.6, -29.6, -27.4], "rev-vdW-DF2": [-39.4, -34.6, -31.2, -28.8], "optB88-vdW": [-35.6, -29.9, -27.3, -25.4], "HSE06-D3(BJ)": [-37.7, -31.9, -29.0, -26.9], "ωB97M-V": [-36.7, -31.6, -28.8, -26.7], "spread": [3.8, 4.7, 3.9, 3.4]}}]}, "run_times": ["placing of the adsorbate's starts, by geometry alone: 7 s on 4 vCPUs (Intel Xeon).", "relaxations with a learned potential, and not DFT, 2 runs (136 atoms): 2 to 40 s each on one shared H100.", "anneals by molecular dynamics, and relaxations with a learned potential, and not DFT, 2 runs (136 atoms): 45 to 80 s each on one shared H100.", "search for poses with the learned potential PET-MAD-S 1.6.0 and D3 (136 atoms): 2,167 s on 16 vCPUs (AMD EPYC).", "r²SCAN+rVV10 relaxation, with the learned potential PET-MAD choosing the steps, 11 runs (103 to 136 atoms): 33 to 519 s each on 16 vCPUs (AMD EPYC, Intel Xeon).", "r²SCAN+rVV10 single point, with a search for lower electronic states, 10 runs (103 to 136 atoms): 57 to 345 s each on 16 vCPUs (AMD EPYC, Intel Xeon).", "r²SCAN+rVV10 relaxation of a molecule in the DFT code, with the learned potential PET-MAD choosing the steps (33 atoms): 97 s on 16 vCPUs (AMD EPYC).", "r²SCAN+rVV10 single point of a molecule in the DFT code, with a search for lower electronic states (33 atoms): 42 s on 16 vCPUs (AMD EPYC).", "search for the step's paths with the learned potential PET-MAD and D3(BJ) (136 atoms): 20,428 s on 16 vCPUs (AMD EPYC).", "first guesses at the step's saddles with the learned potential PET-MAD and D3(BJ) (136 atoms): 409 s on 16 vCPUs (Intel Xeon).", "searches for saddles and their ends with a learned potential, and not DFT, 3 runs (136 atoms): 43 to 591 s each on one shared H100.", "turning groups about their bonds, with no energies: 3 s on 4 vCPUs (AMD EPYC).", "checks of the proposed structures with the learned potential PET-MAD and D3(BJ) (136 atoms): 270 s on 8 vCPUs (Intel Xeon).", "r²SCAN+rVV10 search for saddles and their ends in the DFT code, with the learned potential PET-MAD choosing the steps, 2 runs (136 atoms): 1,902 to 3,402 s each on 32 vCPUs (AMD EPYC).", "rev-vdW-DF2 single point of a molecule in the DFT code, with a search for lower electronic states (33 atoms): 40 s on 16 vCPUs (AMD EPYC).", "optB88-vdW single point of a molecule in the DFT code, with a search for lower electronic states (33 atoms): 45 s on 16 vCPUs (AMD EPYC).", "HSE06-D3(BJ) single point of a molecule in the DFT code, with a search for lower electronic states (33 atoms): 14 s on one H100.", "ωB97M-V single point of a molecule in the DFT code, with a search for lower electronic states (33 atoms): 135 s on 16 vCPUs (AMD EPYC).", "rev-vdW-DF2 single point, with a search for lower electronic states, 2 runs (103 to 136 atoms): 32 to 55 s each on 16 vCPUs (AMD EPYC).", "optB88-vdW single point, with a search for lower electronic states, 2 runs (103 to 136 atoms): 40 to 48 s each on 16 vCPUs (AMD EPYC).", "HSE06-D3(BJ) single point, with a search for lower electronic states (103 atoms): 17 s on one H200.", "ωB97M-V single point, with a search for lower electronic states (103 atoms): 27 s on one H200.", "rev-vdW-DF2 single points on 3 structures in the DFT code, with a search for lower electronic states (136 atoms): 621 s on 16 vCPUs (Intel Xeon).", "optB88-vdW single points on 3 structures in the DFT code, with a search for lower electronic states (136 atoms): 177 s on 16 vCPUs (AMD EPYC).", "HSE06-D3(BJ) single points on 3 structures in the DFT code, with a search for lower electronic states (136 atoms): 2,608 s on 16 vCPUs (Intel Xeon).", "ωB97M-V single points on 3 structures in the DFT code, with a search for lower electronic states (136 atoms): 8,658 s on 16 vCPUs (Intel Xeon).", "r²SCAN+rVV10 force constants by finite differences in the DFT code, 12 runs (33 to 136 atoms): 165 to 2,490 s each on 16 vCPUs (AMD EPYC, Intel Xeon).", "HSE06-D3(BJ) single point, with a search for lower electronic states (136 atoms): 592 s on 16 vCPUs (Intel Xeon).", "ωB97M-V single point, with a search for lower electronic states (136 atoms): 1,188 s on 16 vCPUs (Intel Xeon)."]}